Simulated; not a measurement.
{"formula": "TiCl4", "space_group": "P2_1/c", "property": "relaxed structure and ground state", "method": {"name": "r²SCANh", "program": "dft", "in_general": "The crystal is relaxed with density functional theory in a plane-wave PAW code, using r²SCANh, a hybrid of r²SCAN with a tenth of exact exchange, with spin. DFT starts from a learned potential's guess (PET-MAD or PET-OMat) where that lies near the starting structure, and from the starting structure too where the guess goes far. A few collinear magnetic orders are tried wherever a moment survives, and the relaxation keeps the starting symmetry unless such an order lowers it. All this is at 0 K, for perfectly ordered crystals, without zero-point energy, spin–orbit coupling, a Hubbard U or long-range dispersion forces. Here r²SCAN relaxes each crystal first and searches its magnetic orders. r²SCANh then relaxes it again on a coarser k-mesh, and its energy is corrected to the usual mesh by the change that r²SCAN shows between the two. That leaves an error of about 2 meV per atom in an insulator, and up to 20 in a metal. Where both functionals give a crystal no moments and a gap of over 0.15 eV, and r²SCAN shows that the coarser mesh displaces its structure, that is corrected in the same way."}, "values": {"volume_Å3_per_atom": 32.02, "density_g_per_cm3": 1.97, "band_gap_eV": 4.56, "least_direct_gap_eV": 4.59, "magnetic_order": "none"}, "structure": {"cell": {"a": 9.924, "b": 6.635, "c": 9.946, "beta": 102.04}, "sites": [["Ti", "4e", 0.2491, 0.0766, 0.3662], ["Cl", "4e", 0.0733, 0.0746, 0.1949], ["Cl", "4e", 0.1946, 0.5765, 0.04], ["Cl", "4e", 0.3081, 0.1148, 0.9218], ["Cl", "4e", 0.4197, 0.5789, 0.8059]], "relaxed_in": "r²SCANh", "starting_structure": "a measured one from the Crystallography Open Database", "before_relaxation": {"space_group": "P2_1/c", "cell": {"a": 9.67, "b": 6.474, "c": 9.682, "beta": 102.17}, "sites": [["Ti", "4e", 0.2491, 0.0767, 0.3667], ["Cl", "4e", 0.0686, 0.0749, 0.1911], ["Cl", "4e", 0.1932, 0.5797, 0.0447], ["Cl", "4e", 0.3102, 0.1077, 0.9235], ["Cl", "4e", 0.4228, 0.5833, 0.8043]]}}, "measured": ["Measured at 150 K: a = 9.670 Å, b = 6.474 Å, c = 9.682 Å and β = 102.17° (Dawson et al., Acta Crystallographica E, 2002; COD 2201249). The relaxed volume is 8.1% larger. In the measured cell, the relaxed fractional coordinates put every atom within 0.06 Å of its measured place."], "notes_on_the_results": {"notes": ["Relaxed TiCl₄: space group P2_1/c, 20 atoms in the primitive cell, 32.02 Å³ per atom, 1.97 g/cm³", "Neighbours: Ti has 4 Cl at 2.17 Å [TiCl₄ tetrahedron]. Cl1 has 1 Ti at 2.17 Å. Cl2 has 1 Ti at 2.17 Å. Cl3 has 1 Ti at 2.17 Å. Cl4 has 1 Ti at 2.17 Å.", "The strongest bonds, judged by their lengths, form separate TiCl₄ groups, and the shortest contact between those is Cl–Cl at 3.84 Å.", "Formation energy: −1.858 eV per atom, from hcp Ti (space group P6_3/mmc) and Cl₂ molecules.", "Magnetism: no moments.", "r²SCAN had relaxed the crystal to 31.97 Å³ per atom.", "Band gap (r²SCANh): 4.56 eV, indirect, from the zone-boundary point k = (0.5, 0, 0) to the zone-boundary point k = (0, 0.5, 0.5). The least direct gap is 4.59 eV, at a point near k = (0, 0.43, 0). On this structure r²SCAN's gap is 3.76 eV, and its least direct gap is 3.78 eV. Here k is in the reciprocal axes of the conventional cell."]}, "run_times": {"this_calculation": ["r²SCAN single point, 2 runs (20 atoms): 5 s (9 k-points) and 17 s (18 k-points, spin-polarised) on 4 vCPUs (AMD EPYC).", "r²SCAN single point (20 atoms, 60 k-points): 7 s on 16 vCPUs (AMD EPYC).", "r²SCAN relaxation, 2 runs (20 atoms): 9 s (18 k-points, 7 steps) and 9 s (60 k-points, 2 steps) on 16 vCPUs (Intel Xeon).", "r²SCANh relaxation (20 atoms, 9 k-points, 3 steps): 22 s on 16 vCPUs (AMD EPYC).", "r²SCAN single point with band energies, 2 runs (20 atoms, 18 k-points): 11 s (bands at 63 k-points) and 12 s (bands at 67 k-points) on 16 vCPUs (AMD EPYC).", "r²SCAN single point with band energies, 2 runs (20 atoms, 18 k-points): 7 s (bands at 5 k-points) and 10 s (bands at 10 k-points) on 4 vCPUs (AMD EPYC).", "r²SCANh single point with band energies (20 atoms, 12 k-points, bands at 4 k-points): 41 s on 16 vCPUs (AMD EPYC).", "Together these used 32 vCPU-minutes."]}}